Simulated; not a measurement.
{"reaction": "GaH2(nPr) → GaH + C3H8", "what": "Reductive elimination of H–nPr from dihydrido(propyl)gallium, in the gas", "ligands": {"nPr": "propyl"}, "about": "Each species is calculated as one uncharged molecule in vacuum, in its lowest form found, whatever its form in a real solid, liquid or vapour. Molecules are chosen to fill series, and some have never been made.", "series": ["Reductive elimination of H–nPr from MH2(nPr), in the gas", "Reductive elimination of H–X from GaH2X, in the gas"], "method": {"program": "The DFT code, in Gaussian basis sets, with all electrons and scalar relativity (X2C).", "structures": "Shapes, conformers and spins were searched with the learned potential OrbMol-v2. The lowest few of each spin were then relaxed in PBE0-D3(BJ), which also gave the harmonic vibrations. That used x2c-TZVPPall on C and H, and the energies' basis on other atoms.", "energies": "Single points on those structures, each with a search for lower electronic states, in x2c-TZVPPall (quadruple zeta from K on) with added diffuse functions, and with no counterpoise correction. Open shells are unrestricted, and so is a singlet where that lowers it. Each species has the spin that is lowest in ωB97M-V, which is the main method. ωB97M(2) is a double hybrid.", "CCSD(T)": "On restricted Hartree–Fock orbitals, in x2c-TZVPPall, plus MP2's change on going to x2c-QZVPPall with added diffuse functions. Hf to Hg instead have cc-pwCVTZ-PP and cc-pwCVQZ-PP, with core potentials. The valence is correlated, with any shells just under it, and the rest is frozen. It isn't extrapolated to a complete basis.", "thermal_terms": "An ideal gas at 1 bar, of rigid rotors with PBE0-D3(BJ)'s unscaled harmonic vibrations. The entropy of modes under about 100 cm⁻¹ is damped by Grimme's formula. Only one conformer counts, so entropies and free energies of floppy molecules are rough. All the methods share these terms, and the spin–orbit shift.", "charges_and_bond_orders": "Intrinsic charges and spin populations come from the DFT code's own form of intrinsic atomic orbitals, and bond orders are Wiberg–Mayer indices in similar orbitals.", "spin_orbit_coupling": "Only degenerate radicals' first-order lowering is counted, from their PBE0 orbitals, or for a free atom from the DFT code's built-in PBE atom."}, "check_against_measurements": "This reaction counts as unchecked, as the check had too few cases like it. On 16 measured enthalpies of reductive elimination (of H2, CH4, SiH4 or a halogen, mostly from groups 13 and 14), ωB97M-V is off by a mean of 11 kJ/mol (3.7%), and passes the marks that were set beforehand.", "check_of_the_search": "Of 139 random reactions that were searched again, with 2.5 times the effort and other random starts, 0 of 263 species and 2 of 32 saddles came out over 4 kJ/mol lower. The largest fall in a barrier was 41 kJ/mol (13%). The reaction enthalpies moved by a mean of 0.1 kJ/mol (0.04%). That leaves out 1 whose repeat hadn't ended.", "products_less_reactants": {"enthalpy_at_298_K_kJ_per_mol": {"ωB97M-V": 40.1, "PBE0-D3(BJ)": 48.4, "r²SCAN-D4": 58.3, "ωB97M(2)": 46.2, "CCSD(T)": 40.5}, "agreement": "The 5 values agree on its sign. They span 18 kJ/mol, or 45% of ωB97M-V's.", "its_parts_kJ_per_mol": {"ωB97M-V electronic energy": 35.1, "spin–orbit shift": 0.0, "PBE0-D3(BJ) zero-point energy": 2.5, "heating to 298 K": 2.6}, "PBE0-D3(BJ)_entropy_at_298_K_J_per_mol_K": 123, "ωB97M-V_Gibbs_energy_at_1_bar_kJ_per_mol": {"298 K": 3, "500 K": -22, "700 K": -46}, "D3(BJ)_dispersion's_part_of_PBE0's_value_kJ_per_mol": 6.7}, "barrier": {"path": "One step, in the reactant's spin, in which a hydrogen moves from the centre to the ligand, which leaves. No other mechanism was searched, and one may be faster.", "search": "It's the lowest found in 24 tries with the learned potential OrbMol-v2, refined in PBE0-D3(BJ). It was followed downhill to both sides in PBE0-D3(BJ) too.", "check_against_measurements": "This reaction counts as unchecked, as the check had too few cases like it. A check on 9 measured activation energies (of β-hydride elimination from alkyls of B, Al and Ga, and of the decay of SiH4, Si2H6 and GeH4) missed its marks, as only 5 gave a saddle in PBE0. With ωB97M-V added for such saddles, 9 of the same cases give one, and ωB97M-V is off by a mean of 10 kJ/mol (6.3%), and most on Si2H6, whose saddle lies under its products. Its changes between like molecules are 83% off, and too few are clear for a verdict.", "from_the_separate_reactants_to_the_saddle_without_tunnelling": {"enthalpy_at_298_K_kJ_per_mol": {"ωB97M-V": 236.7, "PBE0-D3(BJ)": 215.3, "r²SCAN-D4": 197.9, "ωB97M(2)": 235.0, "CCSD(T)": 219.6}, "agreement": "The 5 values agree on its sign. They span 39 kJ/mol, or 16% of ωB97M-V's.", "its_parts_kJ_per_mol": {"ωB97M-V electronic energy": 245.9, "spin–orbit shift": 0.0, "PBE0-D3(BJ) zero-point energy": -7.8, "heating to 298 K": -1.4}, "PBE0-D3(BJ)_entropy_at_298_K_J_per_mol_K": -11, "ωB97M-V_Gibbs_energy_at_1_bar_kJ_per_mol": {"298 K": 240, "500 K": 242, "700 K": 243}, "D3(BJ)_dispersion's_part_of_PBE0's_value_kJ_per_mol": -1.0}, "saddle_in_PBE0-D3(BJ)": {"imaginary_wavenumber_cm⁻¹": 878, "breaking": [{"bond": "Ga–H", "length_Å": 1.562, "order": 0.78}, {"bond": "Ga–C", "length_Å": 2.387, "order": 0.65}], "forming": [{"bond": "C–H", "length_Å": 1.907, "order": 0.16}], "moving_hydrogen's_intrinsic_charge_e": -0.03, "centre's_intrinsic_charge_e": 0.2, "atoms_Å": "Ga 0.000 0.000 0.000; H -0.838 1.314 0.057; H -0.256 -1.345 0.752; C 2.226 -0.309 2.851; C 1.029 0.366 2.203; C -0.251 -0.309 2.354; H 2.284 -1.354 2.541; H 3.163 0.179 2.577; H 2.125 -0.285 3.937; H 0.969 1.435 2.409; H 1.420 0.387 1.045; H -1.130 0.278 2.580; H -0.241 -1.304 2.781"}}, "rates": {"method": "Transition-state theory for this one path, with no tunnelling or recrossing. It's capped where the step or its reverse would outrun the collisions of hard spheres 5 Å across. It's the forward rate alone, in the high-pressure limit, so a small molecule at a reactor's pressure can be far slower, and a surface far faster. The rates aren't checked against measurements, and an error of 10 kJ/mol changes one 8-fold at 300 °C. The methods share their entropies, whose error can be tenfold too, and isn't in the spread.", "200 °C": {"log10_of_the_rate_per_s": {"ωB97M-V": -13.6, "PBE0-D3(BJ)": -11.3, "r²SCAN-D4": -9.4, "ωB97M(2)": -13.5, "CCSD(T)": -11.8}, "spread_across_methods_in_powers_of_ten": 4.3, "in_ωB97M-V": {"set_by": "the saddle", "ΔH_kJ_per_mol": 236, "log10_of_the_prefactor_of_exp(−ΔH/RT)_per_s": 12.4}}, "300 °C": {"log10_of_the_rate_per_s": {"ωB97M-V": -9.0, "PBE0-D3(BJ)": -7.0, "r²SCAN-D4": -5.5, "ωB97M(2)": -8.8, "CCSD(T)": -7.4}, "spread_across_methods_in_powers_of_ten": 3.5, "in_ωB97M-V": {"set_by": "the saddle", "ΔH_kJ_per_mol": 235, "log10_of_the_prefactor_of_exp(−ΔH/RT)_per_s": 12.5}}, "400 °C": {"log10_of_the_rate_per_s": {"ωB97M-V": -5.7, "PBE0-D3(BJ)": -4.1, "r²SCAN-D4": -2.7, "ωB97M(2)": -5.6, "CCSD(T)": -4.4}, "spread_across_methods_in_powers_of_ten": 3.0, "in_ωB97M-V": {"set_by": "the saddle", "ΔH_kJ_per_mol": 235, "log10_of_the_prefactor_of_exp(−ΔH/RT)_per_s": 12.5}}}, "species": [{"species": "GaH2(nPr)", "name": "dihydrido(propyl)gallium", "formula": "C3H9Ga", "spin": "singlet", "starts_relaxed": {"by the learned potential": 32, "by DFT, until clearly higher": 3}, "in_PBE0-D3(BJ)": {"bonds_to_the_centre": [{"ligand": "H", "count": 2, "distances_Å": {"Ga–H": 1.56}, "bond_order": 0.94, "relaxed_force_constant_N_per_m": 220, "ligand's_intrinsic_charge_e": -0.16}, {"ligand": "nPr", "count": 1, "distances_Å": {"Ga–C": 1.964}, "bond_order": 0.9, "relaxed_force_constant_N_per_m": 225, "ligand's_intrinsic_charge_e": -0.26}], "angles_degrees": {"C–Ga–H": [120, 121], "H–Ga–H": [119]}, "centre's_charge_e": {"intrinsic": 0.59, "Bader": 1.21}, "dipole_moment_D": 0.91, "highest_filled_level_eV": -7.48, "orbital_gap_eV": 6.13, "zero_point_energy_kJ_per_mol": 278.5, "entropy_at_298_K_J_per_mol_K": 345, "strongest_harmonic_infrared_bands_[cm⁻¹,km/mol]": [[711, 80], [766, 167], [1946, 204], [1956, 229], [3098, 56]], "atoms_Å": "Ga 0.000 0.000 0.000; H -1.354 -0.394 0.667; H 0.820 -1.096 -0.754; C 3.010 1.357 0.801; C 2.136 2.014 -0.253; C 0.651 1.852 0.042; H 2.823 0.279 0.851; H 2.808 1.774 1.791; H 4.073 1.493 0.592; H 2.370 1.585 -1.233; H 2.394 3.077 -0.321; H 0.398 2.292 1.012; H 0.044 2.399 -0.691"}}, {"species": "GaH", "name": "gallium monohydride", "formula": "HGa", "spin": "singlet", "spins_tried": ["singlet", "triplet"], "starts_relaxed": {"by the learned potential": 14, "by DFT, until clearly higher": 2}, "in_PBE0-D3(BJ)": {"bonds_to_the_centre": [{"ligand": "H", "count": 1, "distances_Å": {"Ga–H": 1.674}, "bond_order": 0.96, "relaxed_force_constant_N_per_m": 145, "ligand's_intrinsic_charge_e": -0.2}], "centre's_charge_e": {"intrinsic": 0.2, "Bader": 0.51}, "dipole_moment_D": 0.47, "highest_filled_level_eV": -5.97, "orbital_gap_eV": 4.27, "zero_point_energy_kJ_per_mol": 9.4, "entropy_at_298_K_J_per_mol_K": 200, "strongest_harmonic_infrared_bands_[cm⁻¹,km/mol]": [[1572, 852]], "atoms_Å": "Ga 0.000 0.000 0.000; H -1.279 0.527 0.943"}}, {"species": "C3H8", "name": "propane", "formula": "C3H8", "smiles": "CCC", "spin": "singlet"}], "run_times": ["search over shapes, conformers and spins, with the learned potential OrbMol-v2, 3 runs (2 to 13 atoms): 13 to 98 s each on 4 vCPUs (AMD EPYC, Intel Xeon).", "PBE0-D3(BJ) relaxations and vibrations, in the DFT code, 3 runs (2 to 13 atoms): 12 to 218 s each on 4 vCPUs (AMD EPYC).", "single points in four functionals, with PBE0's charges and bond orders, in the DFT code, 4 runs (2 to 13 atoms): 22 to 100 s each on 4 vCPUs (AMD EPYC).", "CCSD(T) in a triple-zeta basis, and MP2 in a quadruple-zeta one, in the DFT code, 2 runs (13 atoms): 34 to 46 s each on 16 vCPUs (AMD EPYC).", "CCSD(T) in a triple-zeta basis, and MP2 in a quadruple-zeta one, in the DFT code (2 atoms): 5 s on 4 vCPUs (AMD EPYC).", "CCSD(T) in a triple-zeta basis, and MP2 in a quadruple-zeta one, in the DFT code (11 atoms): 12 s on 8 vCPUs (AMD EPYC).", "search for the saddle point, with the learned potential OrbMol-v2 (13 atoms): 214 s on 4 vCPUs (AMD EPYC).", "PBE0-D3(BJ) saddle search and vibrations, in the DFT code (13 atoms): 375 s on 4 vCPUs (AMD EPYC)."]}